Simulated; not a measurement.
{"formula": "Y2CoGe3", "space_group": "Pmm2", "property": "magnetic ground state among collinear orders", "method": {"name": "r²SCAN", "program": "dft", "known_error": "On metals of V to Ni other than oxides and halides in our tests, it told rightly whether a magnet has a net moment or is an antiferromagnet in 82 of 96, made strong magnets' net moments 14% too large on average, and gave moments to 13 of 22 that have no magnetic order. Its competing phases and elements may have used any of our builds. Put on one zero, their energies agreed within 0.13 meV per atom in nine of ten, but about one magnetic run in fifty ended in another state."}, "notes": ["The moments are spins alone, and a site's is that within a sphere whose radius is about 0.4 of its atom's shortest bond.", "A label such as Y1 counts that element's sites, in the structure's order.", "r²SCAN puts the magnetic metals Cr, Fe and Co too low in energy beside many of their compounds, so one that has been made can seem unstable, most of all where that element is among its competing phases.", "Plain r²SCAN's moments in the antiferromagnetic metals that we tested were about right where the measured ones are large, but 1 to 2 μB too high where those are about 2 μB or less. Plain r²SCAN also gives moments, small or large, to many metals that have no magnetic order."], "caution": "Some of these results are doubtful; see the notes after them.", "values": {"magnetic_order": "antiferromagnetic", "kind_of_order_is_decided_in_this_method": true, "net_moment_μB_per_formula_unit": 0.0, "site_moments_μB": {"Y1": [0.04, -0.04], "Y2": [0.06, -0.06], "Co": [1.21, -1.21]}, "list_of_orders": [{"order": "spins opposed in all of the Co–Co pairs at 4.05 Å, all at 4.17 Å and none at 7.02 Å", "energy_meV_per_magnetic_atom": -9.6}, {"order": "the ground state's order (spins opposed in none of the Co–Co pairs at 4.05 Å, none at 4.17 Å and all at 7.02 Å)", "energy_meV_per_magnetic_atom": -1.3}, {"order": "spins opposed in all of the Co–Co pairs at 4.05 Å, none at 4.17 Å and all at 7.02 Å (0.8 μB on Co)", "energy_meV_per_magnetic_atom": -1.2}, {"order": "parallel spins (0.7 μB on Co)", "energy_meV_per_magnetic_atom": 0}]}, "structure": {"cell": {"a": 4.019, "b": 4.205, "c": 7.034}, "sites": [["Y", "1a", 0, 0, 0], ["Y", "1b", 0, 0.5, 0.4946], ["Co", "1c", 0.5, 0, 0.3078], ["Ge", "1c", 0.5, 0, 0.6363], ["Ge", "1d", 0.5, 0.5, 0.1809], ["Ge", "1d", 0.5, 0.5, 0.8284]], "relaxed_in": "r²SCAN", "starting_structure": "a calculated one from the Alexandria database"}, "ground_state": {"method": "r²SCAN", "program": "dft", "energy_above_hull_meV_per_atom": 86}, "notes_on_the_results": {"notes": ["By their coarse meshes of k-points, the list's energies can be several meV off.", "Spins are parallel out to 5.82 Å, and opposed in all of the Co–Co pairs at 7.03 Å and in none at 8.04 Å. The spins form alternating (001) layers, 7.0 Å apart.", "This is the lowest state found from ten collinear starts. The list's distances and energies, per Co, are from rougher runs with fewer k-points, on the structure to which parallel spins first relaxed. With the two compared states relaxed and with the full k-points, this state lies 11.4 meV per Co below parallel spins. The order that is lowest in the list ends 1.4 meV per Co above this one. The list leaves out further states, from +1.7 up.", "This order ends lower than in the list, after a relaxation that shifts atoms by up to 0.06 Å.", "Parallel spins gain 7.9 meV per Co when they are relaxed from the opposed order's symmetrised structure and larger moments. That shifts atoms by up to 0.06 Å, and the gain includes any tilts or other moves that come with it. The comparison of the orders is with that state."]}}